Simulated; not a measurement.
{"formula": "Rb4MgCdSn2", "space_group": "C2/m", "property": "refractive index and optical absorption", "method": {"name": "r²SCAN by independent particles, moved to HSE06's gap, without excitons, local fields, phonons or spin–orbit coupling", "program": "dft", "known_error": "In our tests on 54 crystals with direct gaps over 1.2 eV, it missed the refractive index measured below the gap by 3% on average, while Abbe numbers were about a quarter too high, and absorption near the edge was often only half the measured."}, "caution": "The crystal's structure or ground state is in some doubt; see the notes after the results.", "values": {"refractive_index_at_long_wavelengths": 3.19, "electronic_permittivity": 10.2, "refractive_index_at_589_nm": 3.41, "refractive_index_at_589_nm_by_polarisation": {"at 16° from a": 3.7, "along b": 2.5, "at 16° from c": 4.02}, "birefringence_at_long_wavelengths": 0.75, "birefringence_at_589_nm": 1.52, "abbe_number": null, "onset_of_direct_absorption_at_1_per_μm_eV": 0.92, "onset_above_band_gap_eV": 0.39, "onset_of_direct_absorption_at_10_per_μm_eV": 1.6, "direct_absorption_at_589_nm_per_μm": 53, "efficiency_of_an_ideal_solar_cell_0.5_μm_thick_by_direct_absorption_percent": 12.5}, "structure": {"cell": {"a": 8.902, "b": 11.492, "c": 6.648, "beta": 90.23}, "sites": [["Rb", "8j", 0.1393, 0.3303, 0.7468], ["Mg", "2a", 0, 0, 0], ["Cd", "2c", 0, 0, 0.5], ["Sn", "4i", 0.2507, 0, 0.7508]], "relaxed_in": "r²SCAN", "starting_structure": "a calculated one from the Open Quantum Materials Database"}, "ground_state": {"method": "r²SCAN", "program": "dft", "energy_above_hull_meV_per_atom": 0, "magnetic_order": "none"}, "notes_on_the_results": {"notes": ["Every transition is moved up by 0.19 eV, which makes the least direct gap 0.79 eV, as in HSE06. The band gap in HSE06 is 0.53 eV, and without phonons nothing is absorbed between the two.", "The transition across r²SCAN's least direct gap, at Γ, is weak: its Kane energy 2|p|²/m is 0.23 eV, as a mean over polarisations. The first transition at that point whose mean Kane energy is 1 eV or more lies 0.51 eV higher.", "Some polarisation reaches 1 per μm at 0.80 eV, and at 1.19 eV all of them do, a spread of 0.38 eV. The first polarisation lies along b and the last at 13° from c, 90° apart.", "Up to 8 eV, the mean ε₂, smoothed by 0.1 eV, has a peak of 19 at 2.0 eV.", "Light of 589 nm lies above the direct gap, so the index there is the real part of a complex one, which we haven't tested and which can change fast with the wavelength. The mean index doesn't rise from 656 nm to 486, where it is 4.40 and 2.42, so it has no Abbe number.", "Sunlight (AM1.5G) offers 65.7 mA/cm² above the band gap of 0.53 eV, of which a film 500 nm thick on a mirror, with no reflection at its front, absorbs 51.3 by direct transitions. With only the radiative loss of a perfect absorber with that gap, a film's efficiency would be 12.5%.", "The onsets share the error of HSE06's gap. In our tests on 27 semiconductors to which it gave under 1 eV, HSE06 missed the measured gap by 0.2 eV on average.", "The remaining notes are on the crystal's structure and ground state.", "In r²SCAN, a gap as narrow as this crystal's is often half the real one, or less."]}, "run_times": {"this_property": ["HSE06 single point with band energies (8 atoms, 48 k-points, bands at 4 k-points): 32 s on 16 vCPUs (Intel Xeon).", "r²SCAN single point with independent-particle optics (8 atoms, 96 k-points, 48-point k-mesh for the optics, 104 bands, k·p interpolation between the k-points): 2.3 min on 4 vCPUs (Intel Xeon).", "r²SCAN single point with independent-particle optics (8 atoms, 96 k-points, 1 k-point for the optics, 15 empty bands): 53 s on 4 vCPUs (Intel Xeon).", "Together these used 21 vCPU-minutes."]}}